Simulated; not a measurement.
{"formula": "Yb2PdGe6", "space_group": "Amm2", "property": "orbital make-up of the electronic states", "method": {"name": "r²SCAN, with Löwdin's projections of the states", "program": "our DFT code", "known_error": "In our tests on 61 crystals, our DFT code and VASP agreed within 0.05 eV on a centre and 1 point on a share nine times in ten, but another choice of orbitals often changes a share by 10 to 60% of itself, and typically moves a centre by 0.1 eV, or by 0.3 for an early metal's d and 0.7 for a metal's p."}, "notes": ["Our DFT code projects the states on free atoms' orbitals, made orthogonal by Löwdin's method, and our own script averages over energy, so counts and shares are approximate.", "A shell's centre is the mean energy of the middle 80% of its filled states, over all its element's atoms, and its marks are the means around their 10% and 90% points. Its count includes its share of the bonds, so a formally empty shell has one too.", "Energies are from the Fermi level, and states are counted down to −12 eV, or −17 for Yb 5d, Ge 4s and Ge 4p. A shell may have gaps between its marks, so its centre is a mean and needn't be a level. Weight in a distant band can pull a mark far out, and the centre too.", "Densities of states are of both spins, and are converged to about 5%, except beside narrow peaks and in dips. Those at the Fermi level are averaged over about 0.1 eV, so beside a steep edge they take in its tail.", "The rest of the states lies in shells that aren't named, such as most elements' outer s, or in no orbital, as between the atoms. Most metals' empty p shells aren't projected on, so their neighbours' counts and shares take in part of that weight.", "The d shell of Yb is wide enough to take in part of the neighbours' states, so its weight in the filled states and at the Fermi level can be too high.", "These states are calculated without spin–orbit coupling, which would split Yb 4f.", "The remaining notes are on the crystal's structure and ground state.", "A real form can lie above another if it is made at high pressure or temperature. DFT can also misrank two forms, as r²SCAN puts rutile above anatase, and hcp Co above bcc.", "r²SCAN binds trivalent Yb too weakly, by about 0.6 eV for each Yb atom beyond its usual error, and divalent YbCl₂ by 0.4, in our tests against measurement. It also puts Yb's filled 4f levels too high, which narrows the gap of a compound of divalent Yb or closes it."], "caution": "The crystal's structure or ground state is in some doubt; see the notes after the results.", "structure": {"cell": {"a": 4.114, "b": 3.964, "c": 22.131}, "sites": [["Yb", "2a", 0, 0, 0], ["Yb", "2a", 0, 0, 0.3376], ["Pd", "2b", 0.5, 0, 0.5583], ["Ge", "2a", 0, 0, 0.6226], ["Ge", "2a", 0, 0, 0.7342], ["Ge", "2b", 0.5, 0, 0.1256], ["Ge", "2b", 0.5, 0, 0.2372], ["Ge", "2b", 0.5, 0, 0.4477], ["Ge", "2b", 0.5, 0, 0.8798]], "relaxed_in": "r²SCAN", "starting_structure": "a calculated one from the Materials Project"}, "values": {"filled_shells": {"Yb 5d": {"electrons_per_atom": 1.9, "centre_eV": -3.83, "lower_mark_eV": -10.0, "upper_mark_eV": -0.5}, "Yb 4f": {"electrons_per_atom": 13.7, "centre_eV": -0.34, "lower_mark_eV": -0.5, "upper_mark_eV": -0.2}, "Pd 4d": {"electrons_per_atom": 9.2, "centre_eV": -4.06, "lower_mark_eV": -5.8, "upper_mark_eV": -2.1}, "Ge 4s": {"electrons_per_atom": 1.3, "centre_eV": -8.47, "lower_mark_eV": -11.3, "upper_mark_eV": -3.4}, "Ge 4p": {"electrons_per_atom": 2.6, "centre_eV": -3.18, "lower_mark_eV": -8.1, "upper_mark_eV": -0.7}}, "states_at_the_fermi_level_per_eV_per_atom": 0.63, "mean_states_per_eV_per_atom_in_ranges_from_the_fermi_level": {"−1.5 to 0 eV": 2.45, "−0.3 to 0 eV": 3.91, "0 to 0.3 eV": 0.48, "0 to 1.5 eV": 0.31}, "shares_at_the_fermi_level_percent": {"Yb 4f": 49, "Ge 4p": 31, "Yb 5d": 12, "Pd 4d": 4, "Ge 4s": 3, "the rest": 2}, "states_at_the_fermi_level_per_eV_per_atom_of_its_element": {"Yb 5d": 0.35, "Yb 4f": 1.38, "Pd 4d": 0.2, "Ge 4s": 0.026, "Ge 4p": 0.29}}, "ground_state": {"method": "r²SCAN", "program": "our DFT code", "energy_above_hull_meV_per_atom": 94, "magnetic_order": "none"}, "notes_on_the_results": {"notes": ["Within 1.5 eV of the Fermi level the density of states, per eV and atom and averaged over about 0.1 eV, is highest (10.90) at −0.35 eV. It stays above half of that from −0.47 to −0.23 eV. Within 1.5 eV of the Fermi level it is lowest (0.22) at +0.55 eV.", "The remaining notes are on the crystal's structure and ground state.", "Another structure of this formula, a measured one (COD 8100654) in space group Cmce, lies 92 meV per atom below the crystal.", "Spin–orbit coupling takes the ground state's density of states at the Fermi level from 0.63 to 1.31 per eV per atom. So large a change may come from a sharp peak, and is then unreliable."]}, "run_times": {"this_property": ["Our DFT code, r²SCAN single point with density of states (9 atoms, 9×9×9 k-mesh, 4,624-point k-mesh for the density of states): 2.4 min on 16 vCPUs (AMD EPYC)."]}}